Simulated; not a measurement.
{"material": "amorphous Al₀.₉Ca₀.₁O₁.₄₅ on 4H-SiC", "family": "amorphous insulators on GaN and silicon carbide", "design": {"channel": "4H-SiC", "host": "Al", "guest": "Ca", "share": 0.1, "nitrogen": 0}, "what": "one periodic stack of amorphous Al₀.₉Ca₀.₁O₁.₄₅ and 4H-SiC(0001), with two interfaces", "formula": "Al42Ca5C120H24O80Si120", "method": "Quenched from the melt with the learned potential PET-MAD, and partly relaxed in r²SCAN with the channel's inner planes held. The barriers use this stack's line-up, HSE06 edges for the channel, and dielectric-dependent PBE0 edges for the vibrating glass. The channel is two mirrored halves, whose backs are capped with hydrogen and face each other across a gap.", "check_against_measurements": {"summary": "Barriers for holes were compared with 18 photoemission values from three groups, mostly of simple oxides on GaN. A change of insulator within one group's values was 0.63 eV off, against 1.03 eV for predicting no change, but among the metal oxides alone it was hardly better than predicting no change. Barriers for electrons failed the same check (1.6 eV off, no better than no change), and oxynitrides, the interface's own dipole and the other properties are unchecked.", "properties": {"barrier for holes": {"bar": "missed, with an error in a change of 0.63 eV, where 0.5 was allowed and predicting no change gives 1.03", "least_change_taken_as_resolved": "0.65 eV"}}, "failed": {"barrier for electrons": "an error in a change of 1.63 eV, against a bar of 0.50 and 1.60 for predicting no change"}}, "known_limit": "Against 12 measured cases on GaN and SiC, ten of this method's conduction edges were within about 0.8 eV, as often high as low. MgO's was about 3 eV too low, and that of an oxide of Al and Ti 1.5 eV too high. So a change in the barrier for electrons between insulators was no better than predicting none.", "caveats": ["By our own rule, a cell is partly crystallised if its cations' strongest Bragg peak is over half a perfect crystal's. Glassy ones have 0.15 to 0.4 of it, and some lie between.", "The hybrid's gaps of these glasses can miss those of real films by about 2 eV either way. Silica's is 9.9 eV against a measured 8.9 (Afanas'ev and Stesmans, 2000), and MgO's barriers on GaN are 2.3 eV for holes and 0.1 for electrons, against a measured 1.2 and 2.8 (Supardan and colleagues, 2019)."], "against_photoemission": "This very pair wasn't compared. In the check's Al₂O₃ on 4H-SiC, the insulator's conduction edge over the channel's valence edge is 0.82 eV below one group's measured value, and the barrier for holes is 0.71 eV above one group's measured value. This design may miss by another amount.", "quench_ps": 13.8, "partly_crystallised": false, "strongest_bragg_peak_of_the_cations": 0.285, "barriers_ev": {"electrons": 0.351, "holes": 3.591}, "r2scan_gap_at_one_k_point_ev": 2.94, "largest_force_left_ev_angstrom": 0.181, "structure_from_learned_potential": {"lattice_angstrom": [[9.228, 5.328, 0.0], [-9.228, 5.328, 0.0], [0.0, 0.0, 45.249]], "sites_fractional": [["Si", 0.0063, 0.5158, 0.6085], ["Si", 0.1677, 0.8417, 0.6056], ["Si", 0.9997, 0.01, 0.6066], ["Si", 0.1687, 0.3389, 0.6066], ["Si", 0.339, 0.6792, 0.6058], ["Si", 0.3329, 0.1711, 0.6045], ["Si", 0.5005, 0.503, 0.6058], ["Si", 0.6691, 0.8427, 0.6063], ["Si", 0.5004, 0.0063, 0.6046], ["Si", 0.6652, 0.337, 0.6052], ["Si", 0.8324, 0.674, 0.6055], ["Si", 0.8319, 0.1739, 0.6064], ["C", 0.1706, 0.6759, 0.592], ["C", 0.3341, 0.0055, 0.5913], ["C", 0.1671, 0.1722, 0.5917], ["C", 0.3343, 0.5071, 0.5927], ["C", 0.5038, 0.8416, 0.5913], ["C", 0.4998, 0.3373, 0.5911], ["C", 0.6648, 0.6728, 0.5921], ["C", 0.8343, 0.0074, 0.5921], ["C", 0.6669, 0.1721, 0.5913], ["C", 0.8346, 0.5054, 0.593], ["C", 0.0009, 0.8417, 0.5923], ["C", 0.0014, 0.342, 0.594], ["Si", 0.1671, 0.6679, 0.5503], ["Si", 0.3333, 0.0006, 0.5497], ["Si", 0.1664, 0.1673, 0.55], ["Si", 0.3333, 0.5012, 0.5505], ["Si", 0.5007, 0.8345, 0.5498], ["Si", 0.5, 0.3339, 0.5497], ["Si", 0.666, 0.6678, 0.5503], ["Si", 0.8334, 0.0011, 0.5502], ["Si", 0.6668, 0.1674, 0.5498], ["Si", 0.8339, 0.5007, 0.5507], ["Si", 0.0002, 0.8351, 0.5504], ["Si", 0.0002, 0.3352, 0.5511], ["C", 0.1667, 0.5, 0.5362], ["C", 0.3333, 0.8333, 0.5362], ["C", 0.1667, 1.0, 0.5362], ["C", 0.3333, 0.3333, 0.5362], ["C", 0.5, 0.6667, 0.5362], ["C", 0.5, 0.1667, 0.5362], ["C", 0.6667, 0.5, 0.5362], ["C", 0.8333, 0.8333, 0.5362], ["C", 0.6667, 1.0, 0.5362], ["C", 0.8333, 0.3333, 0.5362], ["C", 0.0, 0.6667, 0.5362], ["C", 0.0, 0.1667, 0.5362], ["Si", 0.1667, 0.5, 0.4943], ["Si", 0.3333, 0.8333, 0.4943], ["Si", 0.1667, 1.0, 0.4943], ["Si", 0.3333, 0.3333, 0.4943], ["Si", 0.5, 0.6667, 0.4943], ["Si", 0.5, 0.1667, 0.4943], ["Si", 0.6667, 0.5, 0.4943], ["Si", 0.8333, 0.8333, 0.4943], ["Si", 0.6667, 1.0, 0.4943], ["Si", 0.8333, 0.3333, 0.4943], ["Si", 0.0, 0.6667, 0.4943], ["Si", 0.0, 0.1667, 0.4943], ["C", 0.1667, 0.6667, 0.4804], ["C", 0.3333, 0.0, 0.4804], ["C", 0.1667, 0.1667, 0.4804], ["C", 0.3333, 0.5, 0.4804], ["C", 0.5, 0.8333, 0.4804], ["C", 0.5, 0.3333, 0.4804], ["C", 0.6667, 0.6667, 0.4804], ["C", 0.8333, 0.0, 0.4804], ["C", 0.6667, 0.1667, 0.4804], ["C", 0.8333, 0.5, 0.4804], ["C", 0.0, 0.8333, 0.4804], ["C", 0.0, 0.3333, 0.4804], ["Si", 0.1667, 0.6667, 0.4387], ["Si", 0.3333, 0.0, 0.4387], ["Si", 0.1667, 0.1667, 0.4387], ["Si", 0.3333, 0.5, 0.4387], ["Si", 0.5, 0.8333, 0.4387], ["Si", 0.5, 0.3333, 0.4387], ["Si", 0.6667, 0.6667, 0.4387], ["Si", 0.8333, 0.0, 0.4387], ["Si", 0.6667, 0.1667, 0.4387], ["Si", 0.8333, 0.5, 0.4387], ["Si", 0.0, 0.8333, 0.4387], ["Si", 0.0, 0.3333, 0.4387], ["C", 1.0, 0.5, 0.4249], ["C", 0.1667, 0.8333, 0.4249], ["C", 0.0, 0.0, 0.4249], ["C", 0.1667, 0.3333, 0.4249], ["C", 0.3333, 0.6667, 0.4249], ["C", 0.3333, 0.1667, 0.4249], ["C", 0.5, 0.5, 0.4249], ["C", 0.6667, 0.8333, 0.4249], ["C", 0.5, 1.0, 0.4249], ["C", 0.6667, 0.3333, 0.4249], ["C", 0.8333, 0.6667, 0.4249], ["C", 0.8333, 0.1667, 0.4249], ["Si", 1.0, 0.5, 0.383], ["Si", 0.1667, 0.8333, 0.383], ["Si", 0.0, 0.0, 0.383], ["Si", 0.1667, 0.3333, 0.383], ["Si", 0.3333, 0.6667, 0.383], ["Si", 0.3333, 0.1667, 0.383], ["Si", 0.5, 0.5, 0.383], ["Si", 0.6667, 0.8333, 0.383], ["Si", 0.5, 1.0, 0.383], ["Si", 0.6667, 0.3333, 0.383], ["Si", 0.8333, 0.6667, 0.383], ["Si", 0.8333, 0.1667, 0.383], ["C", 0.1667, 0.6667, 0.3691], ["C", 0.3333, 0.0, 0.3691], ["C", 0.1667, 0.1667, 0.3691], ["C", 0.3333, 0.5, 0.3691], ["C", 0.5, 0.8333, 0.3691], ["C", 0.5, 0.3333, 0.3691], ["C", 0.6667, 0.6667, 0.3691], ["C", 0.8333, 0.0, 0.3691], ["C", 0.6667, 0.1667, 0.3691], ["C", 0.8333, 0.5, 0.3691], ["C", 0.0, 0.8333, 0.3691], ["C", 0.0, 0.3333, 0.3691], ["H", 0.1667, 0.6667, 0.3455], ["H", 0.3333, 0.0, 0.3455], ["H", 0.1667, 0.1667, 0.3455], ["H", 0.3333, 0.5, 0.3455], ["H", 0.5, 0.8333, 0.3455], ["H", 0.5, 0.3333, 0.3455], ["H", 0.6667, 0.6667, 0.3455], ["H", 0.8333, 0.0, 0.3455], ["H", 0.6667, 0.1667, 0.3455], ["H", 0.8333, 0.5, 0.3455], ["H", 0.0, 0.8333, 0.3455], ["H", 0.0, 0.3333, 0.3455], ["Si", 0.9935, 0.4954, 0.9987], ["Si", 0.1668, 0.8348, 0.0009], ["Si", 0.9986, 0.9992, 0.9994], ["Si", 0.1682, 0.333, 0.0005], ["Si", 0.3317, 0.666, 0.9981], ["Si", 0.333, 0.1656, 0.0007], ["Si", 0.4982, 0.4999, 1.0], ["Si", 0.6676, 0.8297, 0.999], ["Si", 0.5024, 0.0012, 0.001], ["Si", 0.6679, 0.3354, 0.999], ["Si", 0.8374, 0.6665, 0.0001], ["Si", 0.8302, 0.1644, 0.9972], ["C", 0.1632, 0.665, 0.0125], ["C", 0.3339, 0.0004, 0.0142], ["C", 0.1667, 0.1654, 0.0137], ["C", 0.3338, 0.5009, 0.0141], ["C", 0.5008, 0.8323, 0.0131], ["C", 0.4989, 0.3331, 0.013], ["C", 0.667, 0.6638, 0.0132], ["C", 0.8319, 0.9988, 0.0129], ["C", 0.6672, 0.1687, 0.0136], ["C", 0.8326, 0.4991, 0.0141], ["C", 0.001, 0.8343, 0.0145], ["C", 0.9992, 0.3316, 0.0126], ["Si", 0.1657, 0.6659, 0.055], ["Si", 0.3333, 0.0002, 0.056], ["Si", 0.1665, 0.1663, 0.0556], ["Si", 0.3335, 0.5005, 0.0555], ["Si", 0.5004, 0.833, 0.0551], ["Si", 0.4998, 0.3334, 0.0554], ["Si", 0.6666, 0.6661, 0.0554], ["Si", 0.8328, 0.9999, 0.0549], ["Si", 0.6674, 0.1673, 0.0552], ["Si", 0.8335, 0.4998, 0.0556], ["Si", 0.0, 0.8334, 0.0558], ["Si", 0.9995, 0.3329, 0.0549], ["C", 0.1667, 0.5, 0.0694], ["C", 0.3333, 0.8333, 0.0694], ["C", 0.1667, 1.0, 0.0694], ["C", 0.3333, 0.3333, 0.0694], ["C", 0.5, 0.6667, 0.0694], ["C", 0.5, 0.1667, 0.0694], ["C", 0.6667, 0.5, 0.0694], ["C", 0.8333, 0.8333, 0.0694], ["C", 0.6667, 1.0, 0.0694], ["C", 0.8333, 0.3333, 0.0694], ["C", 0.0, 0.6667, 0.0694], ["C", 0.0, 0.1667, 0.0694], ["Si", 0.1667, 0.5, 0.1113], ["Si", 0.3333, 0.8333, 0.1113], ["Si", 0.1667, 1.0, 0.1113], ["Si", 0.3333, 0.3333, 0.1113], ["Si", 0.5, 0.6667, 0.1113], ["Si", 0.5, 0.1667, 0.1113], ["Si", 0.6667, 0.5, 0.1113], ["Si", 0.8333, 0.8333, 0.1113], ["Si", 0.6667, 1.0, 0.1113], ["Si", 0.8333, 0.3333, 0.1113], ["Si", 0.0, 0.6667, 0.1113], ["Si", 0.0, 0.1667, 0.1113], ["C", 0.1667, 0.6667, 0.1252], ["C", 0.3333, 0.0, 0.1252], ["C", 0.1667, 0.1667, 0.1252], ["C", 0.3333, 0.5, 0.1252], ["C", 0.5, 0.8333, 0.1252], ["C", 0.5, 0.3333, 0.1252], ["C", 0.6667, 0.6667, 0.1252], ["C", 0.8333, 0.0, 0.1252], ["C", 0.6667, 0.1667, 0.1252], ["C", 0.8333, 0.5, 0.1252], ["C", 0.0, 0.8333, 0.1252], ["C", 0.0, 0.3333, 0.1252], ["Si", 0.1667, 0.6667, 0.1669], ["Si", 0.3333, 0.0, 0.1669], ["Si", 0.1667, 0.1667, 0.1669], ["Si", 0.3333, 0.5, 0.1669], ["Si", 0.5, 0.8333, 0.1669], ["Si", 0.5, 0.3333, 0.1669], ["Si", 0.6667, 0.6667, 0.1669], ["Si", 0.8333, 0.0, 0.1669], ["Si", 0.6667, 0.1667, 0.1669], ["Si", 0.8333, 0.5, 0.1669], ["Si", 0.0, 0.8333, 0.1669], ["Si", 0.0, 0.3333, 0.1669], ["C", 1.0, 0.5, 0.1807], ["C", 0.1667, 0.8333, 0.1807], ["C", 0.0, 0.0, 0.1807], ["C", 0.1667, 0.3333, 0.1807], ["C", 0.3333, 0.6667, 0.1807], ["C", 0.3333, 0.1667, 0.1807], ["C", 0.5, 0.5, 0.1807], ["C", 0.6667, 0.8333, 0.1807], ["C", 0.5, 1.0, 0.1807], ["C", 0.6667, 0.3333, 0.1807], ["C", 0.8333, 0.6667, 0.1807], ["C", 0.8333, 0.1667, 0.1807], ["Si", 1.0, 0.5, 0.2226], ["Si", 0.1667, 0.8333, 0.2226], ["Si", 0.0, 0.0, 0.2226], ["Si", 0.1667, 0.3333, 0.2226], ["Si", 0.3333, 0.6667, 0.2226], ["Si", 0.3333, 0.1667, 0.2226], ["Si", 0.5, 0.5, 0.2226], ["Si", 0.6667, 0.8333, 0.2226], ["Si", 0.5, 1.0, 0.2226], ["Si", 0.6667, 0.3333, 0.2226], ["Si", 0.8333, 0.6667, 0.2226], ["Si", 0.8333, 0.1667, 0.2226], ["C", 0.1667, 0.6667, 0.2365], ["C", 0.3333, 0.0, 0.2365], ["C", 0.1667, 0.1667, 0.2365], ["C", 0.3333, 0.5, 0.2365], ["C", 0.5, 0.8333, 0.2365], ["C", 0.5, 0.3333, 0.2365], ["C", 0.6667, 0.6667, 0.2365], ["C", 0.8333, 0.0, 0.2365], ["C", 0.6667, 0.1667, 0.2365], ["C", 0.8333, 0.5, 0.2365], ["C", 0.0, 0.8333, 0.2365], ["C", 0.0, 0.3333, 0.2365], ["H", 0.1667, 0.6667, 0.2602], ["H", 0.3333, 0.0, 0.2602], ["H", 0.1667, 0.1667, 0.2602], ["H", 0.3333, 0.5, 0.2602], ["H", 0.5, 0.8333, 0.2602], ["H", 0.5, 0.3333, 0.2602], ["H", 0.6667, 0.6667, 0.2602], ["H", 0.8333, 0.0, 0.2602], ["H", 0.6667, 0.1667, 0.2602], ["H", 0.8333, 0.5, 0.2602], ["H", 0.0, 0.8333, 0.2602], ["H", 0.0, 0.3333, 0.2602], ["Al", 0.1897, 0.0108, 0.7703], ["O", 0.1115, 0.6611, 0.7589], ["O", 0.5451, 0.8849, 0.7524], ["Al", 0.9161, 0.5827, 0.7768], ["O", 0.6731, 0.505, 0.6868], ["O", 0.8261, 0.4761, 0.7451], ["O", 0.4884, 0.2363, 0.8011], ["O", 0.4978, 0.0066, 0.6418], ["O", 0.5813, 0.3918, 0.8664], ["Al", 0.0244, 0.8969, 0.7073], ["O", 0.388, 0.9921, 0.9109], ["O", 0.6804, 0.8318, 0.8001], ["Al", 0.7263, 0.8494, 0.8387], ["Al", 0.5204, 0.2435, 0.7634], ["Al", 0.5113, 0.7289, 0.732], ["Al", 0.057, 0.2113, 0.7661], ["O", 0.8642, 0.6532, 0.8608], ["O", 0.8287, 0.6858, 0.6403], ["O", 0.6573, 0.0197, 0.6848], ["Al", 0.0412, 0.1026, 0.8277], ["Al", 0.7055, 0.4112, 0.715], ["Ca", 0.4839, 0.0037, 0.7206], ["Al", 0.1457, 0.5557, 0.7341], ["O", 0.6237, 0.0572, 0.808], ["O", 0.9499, 0.5278, 0.9052], ["O", 0.6741, 0.3513, 0.9633], ["Al", 0.512, 0.8558, 0.6642], ["O", 0.918, 0.906, 0.8333], ["O", 0.178, 0.8561, 0.642], ["O", 0.8584, 0.6788, 0.9642], ["O", 0.3047, 0.5248, 0.8675], ["O", 0.778, 0.6277, 0.796], ["O", 0.0283, 0.5522, 0.6437], ["Al", 0.1937, 0.3348, 0.8813], ["O", 0.1725, 0.7657, 0.8684], ["O", 0.1199, 0.5387, 0.695], ["O", 0.6714, 0.8651, 0.643], ["Ca", 0.1561, 0.4919, 0.9349], ["O", 0.145, 0.3746, 0.789], ["Al", 0.8148, 0.4124, 0.9376], ["O", 0.6477, 0.1938, 0.7532], ["O", 0.4125, 0.7966, 0.8626], ["O", 0.9963, 0.0381, 0.6429], ["O", 0.4884, 0.0028, 0.9648], ["O", 0.2975, 0.9463, 0.7946], ["O", 0.8553, 0.8699, 0.6903], ["O", 0.1831, 0.2217, 0.8509], ["Al", 0.2013, 0.7519, 0.7922], ["O", 0.0061, 0.3615, 0.737], ["Al", 0.4735, 0.6844, 0.8776], ["Al", 0.8127, 0.6867, 0.6773], ["Al", 0.3438, 0.2463, 0.7216], ["O", 0.5209, 0.7288, 0.9135], ["Ca", 0.3377, 0.5248, 0.6724], ["O", 0.3228, 0.5864, 0.7433], ["O", 0.0257, 0.8353, 0.911], ["O", 0.7892, 0.3169, 0.6943], ["Al", 0.6861, 0.5739, 0.8774], ["O", 0.5337, 0.3597, 0.7346], ["O", 0.1869, 0.3315, 0.9644], ["O", 0.3221, 0.6572, 0.963], ["Al", 0.9688, 0.342, 0.6962], ["Al", 0.3306, 0.3237, 0.9465], ["O", 0.4876, 0.4923, 0.962], ["O", 0.3284, 0.165, 0.6415], ["Al", 0.465, 0.0723, 0.815], ["O", 0.0544, 0.9121, 0.7453], ["O", 0.0018, 0.9881, 0.9636], ["Al", 0.6381, 0.6577, 0.7819], ["Al", 0.1255, 0.7005, 0.6708], ["Al", 0.6802, 0.9788, 0.7783], ["Al", 0.9039, 0.7334, 0.8254], ["O", 0.7226, 0.9811, 0.8594], ["O", 0.3379, 0.1664, 0.9619], ["O", 0.3458, 0.1111, 0.7472], ["O", 0.6174, 0.677, 0.8566], ["O", 0.3625, 0.7047, 0.6419], ["O", 0.4909, 0.1734, 0.6848], ["Al", 0.5088, 0.3479, 0.6644], ["Al", 0.3124, 0.4567, 0.769], ["O", 0.6424, 0.3148, 0.6416], ["O", 0.8104, 0.1673, 0.6427], ["O", 0.3039, 0.3413, 0.9101], ["O", 0.9392, 0.1968, 0.8244], ["O", 0.4966, 0.4825, 0.6417], ["Ca", 0.419, 0.3667, 0.8316], ["Al", 0.2284, 0.6384, 0.851], ["O", 0.2333, 0.2901, 0.7461], ["O", 0.4625, 0.5106, 0.7915], ["O", 0.0332, 0.7226, 0.8048], ["O", 0.3013, 0.8601, 0.6874], ["Al", 0.1487, 0.1825, 0.6667], ["O", 0.7665, 0.2749, 0.8541], ["Al", 0.613, 0.2505, 0.8753], ["O", 0.6325, 0.6807, 0.7448], ["Al", 0.3537, 0.9149, 0.8766], ["O", 0.3415, 0.3216, 0.6872], ["O", 0.9724, 0.48, 0.9622], ["O", 0.174, 0.8615, 0.9634], ["Al", 0.9987, 0.8377, 0.9478], ["O", 0.0334, 0.3203, 0.895], ["O", 0.7272, 0.2822, 0.9072], ["Al", 0.3127, 0.0135, 0.6665], ["Al", 0.0059, 0.7009, 0.8884], ["Ca", 0.6508, 0.9899, 0.9327], ["O", 0.6857, 0.5981, 0.9144], ["O", 0.9898, 0.7256, 0.6915], ["Al", 0.0287, 0.3953, 0.8149], ["O", 0.4614, 0.0829, 0.8549], ["O", 0.9048, 0.4133, 0.7917], ["O", 0.1086, 0.1007, 0.7909], ["O", 0.6644, 0.8104, 0.9627], ["Al", 0.838, 0.3025, 0.7585], ["Al", 0.9179, 0.3776, 0.8805], ["Al", 0.5963, 0.6565, 0.9383], ["O", 0.044, 0.4808, 0.8493], ["Al", 0.758, 0.1255, 0.8373], ["O", 0.4849, 0.7378, 0.6947], ["Al", 0.6629, 0.1782, 0.6655], ["Al", 0.829, 0.014, 0.6686], ["O", 0.2513, 0.65, 0.8125], ["Al", 0.3425, 0.0028, 0.947], ["O", 0.859, 0.1307, 0.7667], ["O", 0.1783, 0.3324, 0.6426], ["O", 0.1774, 0.0499, 0.6898], ["O", 0.8146, 0.1569, 0.962], ["O", 0.9916, 0.1897, 0.6869]]}, "structure_after_r2scan": {"lattice_angstrom": [[9.228, 5.328, 0.0], [-9.228, 5.328, 0.0], [0.0, 0.0, 45.249]], "sites_fractional": [["Si", 0.0067, 0.5117, 0.6083], ["Si", 0.168, 0.8373, 0.6055], ["Si", 0.0001, 0.0059, 0.606], ["Si", 0.1693, 0.3353, 0.6064], ["Si", 0.3393, 0.6748, 0.6057], ["Si", 0.3307, 0.1663, 0.6044], ["Si", 0.5018, 0.5, 0.606], ["Si", 0.6696, 0.8393, 0.606], ["Si", 0.5003, 0.003, 0.6043], ["Si", 0.6649, 0.3335, 0.6053], ["Si", 0.8329, 0.6708, 0.6057], ["Si", 0.8325, 0.1707, 0.6061], ["C", 0.1709, 0.6723, 0.592], ["C", 0.334, 0.0023, 0.5912], ["C", 0.1667, 0.1691, 0.5913], ["C", 0.3352, 0.5039, 0.5928], ["C", 0.5038, 0.8386, 0.5914], ["C", 0.4992, 0.3335, 0.5915], ["C", 0.6657, 0.6699, 0.5922], ["C", 0.8346, 0.0045, 0.592], ["C", 0.6671, 0.1693, 0.5914], ["C", 0.8343, 0.5022, 0.5932], ["C", 0.0012, 0.838, 0.5924], ["C", 0.0019, 0.339, 0.5941], ["Si", 0.1673, 0.6673, 0.5503], ["Si", 0.3333, 0.0001, 0.5496], ["Si", 0.1664, 0.1669, 0.5499], ["Si", 0.3335, 0.5007, 0.5505], ["Si", 0.5007, 0.8341, 0.5498], ["Si", 0.4998, 0.3333, 0.5499], ["Si", 0.6661, 0.6672, 0.5503], ["Si", 0.8335, 0.0006, 0.5502], ["Si", 0.6668, 0.167, 0.5498], ["Si", 0.8337, 0.5001, 0.5507], ["Si", 0.0003, 0.8344, 0.5503], ["Si", 0.0004, 0.3346, 0.551], ["C", 0.1667, 0.5, 0.5362], ["C", 0.3333, 0.8333, 0.5362], ["C", 0.1667, 1.0, 0.5362], ["C", 0.3333, 0.3333, 0.5362], ["C", 0.5, 0.6667, 0.5362], ["C", 0.5, 0.1667, 0.5362], ["C", 0.6667, 0.5, 0.5362], ["C", 0.8333, 0.8333, 0.5362], ["C", 0.6667, 1.0, 0.5362], ["C", 0.8333, 0.3333, 0.5362], ["C", 0.0, 0.6667, 0.5362], ["C", 0.0, 0.1667, 0.5362], ["Si", 0.1667, 0.5, 0.4943], ["Si", 0.3333, 0.8333, 0.4943], ["Si", 0.1667, 1.0, 0.4943], ["Si", 0.3333, 0.3333, 0.4943], ["Si", 0.5, 0.6667, 0.4943], ["Si", 0.5, 0.1667, 0.4943], ["Si", 0.6667, 0.5, 0.4943], ["Si", 0.8333, 0.8333, 0.4943], ["Si", 0.6667, 1.0, 0.4943], ["Si", 0.8333, 0.3333, 0.4943], ["Si", 0.0, 0.6667, 0.4943], ["Si", 0.0, 0.1667, 0.4943], ["C", 0.1667, 0.6667, 0.4804], ["C", 0.3333, 0.0, 0.4804], ["C", 0.1667, 0.1667, 0.4804], ["C", 0.3333, 0.5, 0.4804], ["C", 0.5, 0.8333, 0.4804], ["C", 0.5, 0.3333, 0.4804], ["C", 0.6667, 0.6667, 0.4804], ["C", 0.8333, 0.0, 0.4804], ["C", 0.6667, 0.1667, 0.4804], ["C", 0.8333, 0.5, 0.4804], ["C", 0.0, 0.8333, 0.4804], ["C", 0.0, 0.3333, 0.4804], ["Si", 0.1667, 0.6667, 0.4387], ["Si", 0.3333, 0.0, 0.4387], ["Si", 0.1667, 0.1667, 0.4387], ["Si", 0.3333, 0.5, 0.4387], ["Si", 0.5, 0.8333, 0.4387], ["Si", 0.5, 0.3333, 0.4387], ["Si", 0.6667, 0.6667, 0.4387], ["Si", 0.8333, 0.0, 0.4387], ["Si", 0.6667, 0.1667, 0.4387], ["Si", 0.8333, 0.5, 0.4387], ["Si", 0.0, 0.8333, 0.4387], ["Si", 0.0, 0.3333, 0.4387], ["C", 1.0, 0.5, 0.4249], ["C", 0.1667, 0.8333, 0.4249], ["C", 0.0, 0.0, 0.4249], ["C", 0.1667, 0.3333, 0.4249], ["C", 0.3333, 0.6667, 0.4249], ["C", 0.3333, 0.1667, 0.4249], ["C", 0.5, 0.5, 0.4249], ["C", 0.6667, 0.8333, 0.4249], ["C", 0.5, 1.0, 0.4249], ["C", 0.6667, 0.3333, 0.4249], ["C", 0.8333, 0.6667, 0.4249], ["C", 0.8333, 0.1667, 0.4249], ["Si", 1.0, 0.5, 0.383], ["Si", 0.1667, 0.8333, 0.383], ["Si", 0.0, 0.0, 0.383], ["Si", 0.1667, 0.3333, 0.383], ["Si", 0.3333, 0.6667, 0.383], ["Si", 0.3333, 0.1667, 0.383], ["Si", 0.5, 0.5, 0.383], ["Si", 0.6667, 0.8333, 0.383], ["Si", 0.5, 1.0, 0.383], ["Si", 0.6667, 0.3333, 0.383], ["Si", 0.8333, 0.6667, 0.383], ["Si", 0.8333, 0.1667, 0.383], ["C", 0.1667, 0.6667, 0.3691], ["C", 0.3333, 0.0, 0.3691], ["C", 0.1667, 0.1667, 0.3691], ["C", 0.3333, 0.5, 0.3691], ["C", 0.5, 0.8333, 0.3691], ["C", 0.5, 0.3333, 0.3691], ["C", 0.6667, 0.6667, 0.3691], ["C", 0.8333, 0.0, 0.3691], ["C", 0.6667, 0.1667, 0.3691], ["C", 0.8333, 0.5, 0.3691], ["C", 0.0, 0.8333, 0.3691], ["C", 0.0, 0.3333, 0.3691], ["H", 0.1667, 0.6667, 0.3455], ["H", 0.3333, 0.0, 0.3455], ["H", 0.1667, 0.1667, 0.3455], ["H", 0.3333, 0.5, 0.3455], ["H", 0.5, 0.8333, 0.3455], ["H", 0.5, 0.3333, 0.3455], ["H", 0.6667, 0.6667, 0.3455], ["H", 0.8333, 0.0, 0.3455], ["H", 0.6667, 0.1667, 0.3455], ["H", 0.8333, 0.5, 0.3455], ["H", 0.0, 0.8333, 0.3455], ["H", 0.0, 0.3333, 0.3455], ["Si", 0.9898, 0.489, 0.9984], ["Si", 0.1645, 0.8305, 0.0011], ["Si", 0.9978, 0.9947, 0.9985], ["Si", 0.1685, 0.3295, 0.9998], ["Si", 0.3285, 0.6621, 0.9978], ["Si", 0.3313, 0.1604, 0.0009], ["Si", 0.4972, 0.497, 0.0005], ["Si", 0.6646, 0.8249, 0.9992], ["Si", 0.4992, 0.9966, 0.0014], ["Si", 0.6624, 0.3302, 0.0005], ["Si", 0.8339, 0.6638, 0.0003], ["Si", 0.8274, 0.1608, 0.9987], ["C", 0.1601, 0.6604, 0.0123], ["C", 0.3318, 0.9961, 0.0145], ["C", 0.1648, 0.1614, 0.0133], ["C", 0.3321, 0.4981, 0.0138], ["C", 0.4986, 0.8286, 0.013], ["C", 0.4954, 0.3294, 0.0137], ["C", 0.6651, 0.6609, 0.0138], ["C", 0.8308, 0.9957, 0.0122], ["C", 0.6646, 0.1641, 0.0145], ["C", 0.8303, 0.4962, 0.014], ["C", 0.9992, 0.831, 0.0145], ["C", 0.9986, 0.3273, 0.0125], ["Si", 0.1648, 0.6649, 0.0549], ["Si", 0.3329, 0.9995, 0.0561], ["Si", 0.1661, 0.1655, 0.0554], ["Si", 0.3332, 0.5001, 0.0554], ["Si", 0.4999, 0.8321, 0.0551], ["Si", 0.499, 0.3327, 0.0557], ["Si", 0.6661, 0.6655, 0.0556], ["Si", 0.8328, 0.9994, 0.0548], ["Si", 0.6667, 0.1662, 0.0557], ["Si", 0.8334, 0.4996, 0.0555], ["Si", 0.9999, 0.833, 0.0557], ["Si", 0.9998, 0.3322, 0.0549], ["C", 0.1667, 0.5, 0.0694], ["C", 0.3333, 0.8333, 0.0694], ["C", 0.1667, 1.0, 0.0694], ["C", 0.3333, 0.3333, 0.0694], ["C", 0.5, 0.6667, 0.0694], ["C", 0.5, 0.1667, 0.0694], ["C", 0.6667, 0.5, 0.0694], ["C", 0.8333, 0.8333, 0.0694], ["C", 0.6667, 1.0, 0.0694], ["C", 0.8333, 0.3333, 0.0694], ["C", 0.0, 0.6667, 0.0694], ["C", 0.0, 0.1667, 0.0694], ["Si", 0.1667, 0.5, 0.1113], ["Si", 0.3333, 0.8333, 0.1113], ["Si", 0.1667, 1.0, 0.1113], ["Si", 0.3333, 0.3333, 0.1113], ["Si", 0.5, 0.6667, 0.1113], ["Si", 0.5, 0.1667, 0.1113], ["Si", 0.6667, 0.5, 0.1113], ["Si", 0.8333, 0.8333, 0.1113], ["Si", 0.6667, 1.0, 0.1113], ["Si", 0.8333, 0.3333, 0.1113], ["Si", 0.0, 0.6667, 0.1113], ["Si", 0.0, 0.1667, 0.1113], ["C", 0.1667, 0.6667, 0.1252], ["C", 0.3333, 0.0, 0.1252], ["C", 0.1667, 0.1667, 0.1252], ["C", 0.3333, 0.5, 0.1252], ["C", 0.5, 0.8333, 0.1252], ["C", 0.5, 0.3333, 0.1252], ["C", 0.6667, 0.6667, 0.1252], ["C", 0.8333, 0.0, 0.1252], ["C", 0.6667, 0.1667, 0.1252], ["C", 0.8333, 0.5, 0.1252], ["C", 0.0, 0.8333, 0.1252], ["C", 0.0, 0.3333, 0.1252], ["Si", 0.1667, 0.6667, 0.1669], ["Si", 0.3333, 0.0, 0.1669], ["Si", 0.1667, 0.1667, 0.1669], ["Si", 0.3333, 0.5, 0.1669], ["Si", 0.5, 0.8333, 0.1669], ["Si", 0.5, 0.3333, 0.1669], ["Si", 0.6667, 0.6667, 0.1669], ["Si", 0.8333, 0.0, 0.1669], ["Si", 0.6667, 0.1667, 0.1669], ["Si", 0.8333, 0.5, 0.1669], ["Si", 0.0, 0.8333, 0.1669], ["Si", 0.0, 0.3333, 0.1669], ["C", 1.0, 0.5, 0.1807], ["C", 0.1667, 0.8333, 0.1807], ["C", 0.0, 0.0, 0.1807], ["C", 0.1667, 0.3333, 0.1807], ["C", 0.3333, 0.6667, 0.1807], ["C", 0.3333, 0.1667, 0.1807], ["C", 0.5, 0.5, 0.1807], ["C", 0.6667, 0.8333, 0.1807], ["C", 0.5, 1.0, 0.1807], ["C", 0.6667, 0.3333, 0.1807], ["C", 0.8333, 0.6667, 0.1807], ["C", 0.8333, 0.1667, 0.1807], ["Si", 1.0, 0.5, 0.2226], ["Si", 0.1667, 0.8333, 0.2226], ["Si", 0.0, 0.0, 0.2226], ["Si", 0.1667, 0.3333, 0.2226], ["Si", 0.3333, 0.6667, 0.2226], ["Si", 0.3333, 0.1667, 0.2226], ["Si", 0.5, 0.5, 0.2226], ["Si", 0.6667, 0.8333, 0.2226], ["Si", 0.5, 1.0, 0.2226], ["Si", 0.6667, 0.3333, 0.2226], ["Si", 0.8333, 0.6667, 0.2226], ["Si", 0.8333, 0.1667, 0.2226], ["C", 0.1667, 0.6667, 0.2365], ["C", 0.3333, 0.0, 0.2365], ["C", 0.1667, 0.1667, 0.2365], ["C", 0.3333, 0.5, 0.2365], ["C", 0.5, 0.8333, 0.2365], ["C", 0.5, 0.3333, 0.2365], ["C", 0.6667, 0.6667, 0.2365], ["C", 0.8333, 0.0, 0.2365], ["C", 0.6667, 0.1667, 0.2365], ["C", 0.8333, 0.5, 0.2365], ["C", 0.0, 0.8333, 0.2365], ["C", 0.0, 0.3333, 0.2365], ["H", 0.1667, 0.6667, 0.2602], ["H", 0.3333, 0.0, 0.2602], ["H", 0.1667, 0.1667, 0.2602], ["H", 0.3333, 0.5, 0.2602], ["H", 0.5, 0.8333, 0.2602], ["H", 0.5, 0.3333, 0.2602], ["H", 0.6667, 0.6667, 0.2602], ["H", 0.8333, 0.0, 0.2602], ["H", 0.6667, 0.1667, 0.2602], ["H", 0.8333, 0.5, 0.2602], ["H", 0.0, 0.8333, 0.2602], ["H", 0.0, 0.3333, 0.2602], ["Al", 0.2063, 0.9899, 0.7704], ["O", 0.1227, 0.6399, 0.7584], ["O", 0.5531, 0.8602, 0.7528], ["Al", 0.9251, 0.5552, 0.7773], ["O", 0.6832, 0.5001, 0.6876], ["O", 0.8301, 0.456, 0.7458], ["O", 0.4977, 0.2085, 0.8002], ["O", 0.4956, 0.0027, 0.6418], ["O", 0.599, 0.3674, 0.8669], ["Al", 0.0322, 0.8926, 0.7074], ["O", 0.3831, 0.9619, 0.9113], ["O", 0.6906, 0.8058, 0.7996], ["Al", 0.7366, 0.8227, 0.8382], ["Al", 0.531, 0.2181, 0.7623], ["Al", 0.5183, 0.7057, 0.7318], ["Al", 0.069, 0.1659, 0.7664], ["O", 0.8743, 0.6299, 0.8605], ["O", 0.8295, 0.6805, 0.6406], ["O", 0.6593, 0.011, 0.6842], ["Al", 0.0558, 0.0766, 0.8293], ["Al", 0.7144, 0.402, 0.7152], ["Ca", 0.4948, 0.9819, 0.7207], ["Al", 0.1533, 0.5334, 0.7332], ["O", 0.64, 0.0365, 0.8084], ["O", 0.9815, 0.5089, 0.9002], ["O", 0.6611, 0.3296, 0.9649], ["Al", 0.5111, 0.8452, 0.6644], ["O", 0.9296, 0.8806, 0.8334], ["O", 0.1813, 0.8481, 0.642], ["O", 0.8468, 0.6797, 0.9644], ["O", 0.3204, 0.5047, 0.8675], ["O", 0.7881, 0.6041, 0.796], ["O", 0.0298, 0.5453, 0.6437], ["Al", 0.2142, 0.3153, 0.8818], ["O", 0.1839, 0.7462, 0.8661], ["O", 0.1268, 0.5284, 0.694], ["O", 0.6725, 0.8601, 0.6428], ["Ca", 0.1513, 0.4881, 0.9341], ["O", 0.1538, 0.3402, 0.7866], ["Al", 0.7883, 0.3067, 0.9459], ["O", 0.6599, 0.1676, 0.7533], ["O", 0.4242, 0.7746, 0.8632], ["O", 0.999, 0.03, 0.6425], ["O", 0.4848, 0.9959, 0.9653], ["O", 0.3083, 0.9215, 0.7947], ["O", 0.8634, 0.8645, 0.6903], ["O", 0.2002, 0.2004, 0.8513], ["Al", 0.2133, 0.7271, 0.792], ["O", 0.008, 0.3465, 0.7344], ["Al", 0.4879, 0.6636, 0.8781], ["Al", 0.8218, 0.6821, 0.6776], ["Al", 0.3481, 0.2062, 0.7176], ["O", 0.53, 0.7151, 0.914], ["Ca", 0.3392, 0.5149, 0.6725], ["O", 0.3287, 0.5544, 0.7413], ["O", 0.0307, 0.8104, 0.9109], ["O", 0.7915, 0.3068, 0.6933], ["Al", 0.6979, 0.5506, 0.8776], ["O", 0.5394, 0.3306, 0.7333], ["O", 0.1925, 0.3291, 0.9636], ["O", 0.3157, 0.6541, 0.9627], ["Al", 0.9719, 0.3306, 0.6945], ["Al", 0.3387, 0.3189, 0.9469], ["O", 0.4923, 0.4883, 0.9626], ["O", 0.3161, 0.1503, 0.6413], ["Al", 0.4786, 0.0476, 0.815], ["O", 0.0628, 0.9143, 0.7454], ["O", 0.0015, 0.9804, 0.9627], ["Al", 0.6463, 0.6312, 0.7812], ["Al", 0.133, 0.6922, 0.6703], ["Al", 0.6923, 0.9551, 0.7782], ["Al", 0.9155, 0.7085, 0.8252], ["O", 0.7324, 0.9526, 0.8592], ["O", 0.3376, 0.1578, 0.9623], ["O", 0.3587, 0.0799, 0.7461], ["O", 0.6263, 0.6506, 0.856], ["O", 0.3632, 0.6965, 0.642], ["O", 0.4881, 0.1615, 0.6849], ["Al", 0.5203, 0.3531, 0.6653], ["Al", 0.321, 0.4207, 0.7663], ["O", 0.6404, 0.3076, 0.6419], ["O", 0.8107, 0.1617, 0.6425], ["O", 0.3257, 0.321, 0.9098], ["O", 0.9508, 0.1679, 0.8247], ["O", 0.5017, 0.4805, 0.6419], ["Ca", 0.4358, 0.3427, 0.8312], ["Al", 0.2473, 0.618, 0.8495], ["O", 0.2395, 0.25, 0.7449], ["O", 0.4709, 0.4793, 0.7896], ["O", 0.0432, 0.6922, 0.8051], ["O", 0.3138, 0.8495, 0.6859], ["Al", 0.1597, 0.174, 0.6649], ["O", 0.7861, 0.2507, 0.8576], ["Al", 0.6273, 0.2254, 0.8775], ["O", 0.6391, 0.6561, 0.7441], ["Al", 0.3618, 0.8918, 0.8762], ["O", 0.3532, 0.316, 0.6869], ["O", 0.9606, 0.4555, 0.9622], ["O", 0.171, 0.8548, 0.9637], ["Al", 0.9962, 0.8267, 0.947], ["O", 0.0529, 0.2985, 0.8948], ["O", 0.7022, 0.2218, 0.9119], ["Al", 0.3255, 0.004, 0.6647], ["Al", 0.0191, 0.6798, 0.8875], ["Ca", 0.6238, 0.9588, 0.932], ["O", 0.6909, 0.5884, 0.9134], ["O", 0.9999, 0.722, 0.6916], ["Al", 0.0406, 0.3605, 0.8125], ["O", 0.4777, 0.0599, 0.8551], ["O", 0.9167, 0.3856, 0.7908], ["O", 0.1283, 0.0744, 0.7933], ["O", 0.6622, 0.8047, 0.9631], ["Al", 0.8492, 0.2765, 0.7576], ["Al", 0.956, 0.3671, 0.877], ["Al", 0.6133, 0.6491, 0.9391], ["O", 0.0683, 0.4553, 0.8456], ["Al", 0.7709, 0.1013, 0.8385], ["O", 0.4917, 0.7282, 0.6949], ["Al", 0.6643, 0.1699, 0.6651], ["Al", 0.8351, 0.0081, 0.6677], ["O", 0.2738, 0.6324, 0.8112], ["Al", 0.3392, 0.992, 0.9467], ["O", 0.8738, 0.1039, 0.766], ["O", 0.1824, 0.3261, 0.6423], ["O", 0.1906, 0.0465, 0.6912], ["O", 0.805, 0.1603, 0.9625], ["O", 0.9953, 0.179, 0.6855]]}, "definitions": "The barrier for holes is the channel's valence edge less the insulator's, and that for electrons is the insulator's conduction edge less the channel's. By our own rule, the glass's valence edge passes over one filled level for every 20 anions, which in oxides usually puts it 0.2 to 0.7 eV under the highest, and with nitrogen can put it further. Its conduction edge passes over up to as many empty levels that are spread over fewer than ten atoms.", "run_times": ["r²SCAN and HSE06 on the channel's crystal (8 atoms): 8 s on 16 vCPUs (Intel Xeon).", "melt, quench and vibrations of the glass with PET-MAD, 6 runs (125 atoms): 3,064 to 3,245 s each on 4 vCPUs (AMD EPYC).", "r²SCAN relaxation of the glass in the DFT code, 6 runs (125 atoms): 121 to 544 s each on 16 vCPUs (AMD EPYC).", "levels of the glass in the DFT code, once with HSE06 and twice with dielectric-dependent PBE0, 6 runs (125 atoms): 179 to 250 s each on 16 vCPUs (AMD EPYC).", "melt and quench of the insulator on the channel with PET-MAD, 10 runs (295 atoms): 1,305 to 1,521 s each on 16 vCPUs (AMD EPYC).", "r²SCAN relaxation of the stack in the DFT code, 10 runs (391 atoms): 175 to 639 s each on 16 vCPUs (AMD EPYC, Intel Xeon)."]}